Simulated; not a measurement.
{"formula": "Cr3C2", "space_group": "Pnma", "property": "relaxed structure and ground state", "method": {"name": "PBEsol", "program": "VASP 6.6.1", "in_general": "The crystal is relaxed with density functional theory in VASP, a plane-wave PAW code, using PBEsol, a GGA functional, with spin. DFT starts from a learned potential's guess (PET-MAD or PET-OMat) where that lies near the starting structure, and from the starting structure too where the guess goes far. A few collinear magnetic orders are tried wherever a moment survives, and the relaxation keeps the starting symmetry unless such an order lowers it. All this is at 0 K, for perfectly ordered crystals, without zero-point energy, spin–orbit coupling, a Hubbard U or long-range dispersion forces. VASP gives the energies, forces and stresses, and our own optimiser moves the atoms and the cell, with the stress corrected for the finite cutoff."}, "values": {"volume_Å3_per_atom": 8.51, "density_g_per_cm3": 7.03, "formation_energy_eV_per_atom": -0.21, "band_gap_eV": 0.0, "magnetic_order": "none"}, "structure": {"cell": {"a": 5.425, "b": 2.762, "c": 11.356}, "sites": [["Cr", "4c", 0.0142, 0.25, 0.097], ["Cr", "4c", 0.1862, 0.25, 0.7264], ["Cr", "4c", 0.3678, 0.25, 0.9317], ["C", "4c", 0.0974, 0.25, 0.2976], ["C", "4c", 0.239, 0.25, 0.5487]], "relaxed_in": "PBEsol", "starting_structure": "a measured one from the Crystallography Open Database", "before_relaxation": {"space_group": "Pnma", "cell": {"a": 5.533, "b": 2.829, "c": 11.472}, "sites": [["Cr", "4c", 0.0163, 0.25, 0.0983], ["Cr", "4c", 0.1808, 0.25, 0.7265], ["Cr", "4c", 0.3691, 0.25, 0.9313], ["C", "4c", 0.0993, 0.25, 0.2939], ["C", "4c", 0.2404, 0.25, 0.5469]]}}, "measured": ["Measured at an unlisted temperature: a = 5.533 Å, b = 2.829 Å and c = 11.472 Å (Acta Chemica Scandinavica, 1969; COD 9009906). The relaxed volume is 5.2% smaller. In the measured cell, the relaxed fractional coordinates put every atom within 0.05 Å of its measured place."], "notes_on_the_results": {"notes": ["Relaxed Cr₃C₂: space group Pnma, 20 atoms in the primitive cell, 8.51 Å³ per atom, 7.03 g/cm³", "Neighbours: Cr1 has 5 C at 2.00 to 2.56 Å and 11 Cr at 2.51 to 2.76 Å. Cr2 has 5 C (2 at 1.98, 1 at 2.04 and 2 at 2.09 Å) and 10 Cr at 2.49 to 2.77 Å. Cr3 has 5 C (2 at 2.00, 1 at 2.03 and 2 at 2.06 Å) and 9 Cr at 2.49 to 2.76 Å. C1 has 8 Cr at 1.98 to 2.56 Å. C2 has 7 Cr at 2.00 to 2.23 Å.", "Formation energy: −0.210 eV per atom, from bcc Cr (space group Im-3m) and graphite (space group P6_3/mmc).", "Magnetism: no moments. No lower state came from starting with parallel or opposed spins.", "Band gap (PBEsol): none, so it is a metal. The density of states at the Fermi level, averaged over about 0.1 eV, is 0.75 per eV per atom."]}, "run_times": {"this_calculation": ["VASP, PBEsol single point, 20 runs (20 atoms): from 98 s (128 k-points, light settings) to 25 min (140 k-points, spin-polarised, light settings) on 32 vCPUs, summing to 93 min.", "The learned potential PET-OMat, finite-difference Hessian to precondition DFT's relaxation, 2 runs (20 atoms): 10 to 15 s each on 4 vCPUs (Intel Xeon).", "VASP, PBEsol relaxation, 2 runs (20 atoms): 6.9 min (112 k-points, 5 steps) and 7.6 min (288 k-points, 3 steps) on 32 vCPUs (AMD EPYC).", "VASP, PBEsol single point with band energies (20 atoms, 288 k-points, bands at 145 k-points): 7.7 min on 32 vCPUs (AMD EPYC).", "Together these used 61 vCPU-hours."]}}